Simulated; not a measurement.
{"formula": "CsBiBe2Cl8", "space_group": "R-3", "property": "electric field gradients and quadrupole couplings", "method": {"name": "r²SCAN+rVV10", "program": "dft", "known_error": "In our tests on 74 crystals, 83 quadrupole couplings of various elements lay typically 10% from the measured ones, and within 25% four times in five, though small ones can be far off."}, "notes": ["The gradients are for atoms at rest. Vzz is the tensor's principal value of largest size. A coupling is the size of eQVzz/h, for the isotope's tabulated quadrupole moment Q (Stone, IAEA, INDC(NDS)-0833, 2021, and for Bi arXiv:2503.19488). A site's number counts its element's sites in the structure's order. The gradients are calculated with harder PAW data than usual, which can change the gradients at elements other than Bi by about a tenth.", "Spin–orbit coupling is left out, which can move the gradients at and beside Bi. In our tests it moved some heavy elements' by next to nothing, and Bi's in Bi₂Se₃ by over half.", "The remaining notes are on the crystal's structure and ground state.", "Without spin–orbit coupling, the gap in r²SCAN+rVV10 of a compound of Pb, Bi or Po can be far wider than the real one, as it is in PbTe and Bi₂Te₃.", "With spin–orbit coupling a gap in r²SCAN+rVV10 is usually too narrow, so it needn't be nearer the real one than the gap without."], "caution": "The crystal's structure or ground state is in some doubt; see the notes after the results.", "values": {"sites": {"Cs": {"Vzz_1e21_V_per_m2": 4.95, "asymmetry": 0.0, "isotope": "133Cs", "quadrupole_coupling_size_MHz": 0.411, "highest_NQR_line_MHz": 0.088}, "Bi": {"Vzz_1e21_V_per_m2": -0.4, "asymmetry": 0.0, "Vzz_axis": "along c", "isotope": "209Bi", "quadrupole_coupling_size_MHz": 4.12, "highest_NQR_line_MHz": 0.687}, "Be": {"Vzz_1e21_V_per_m2": -0.4, "asymmetry": 0.0, "isotope": "9Be", "quadrupole_coupling_size_MHz": 0.506, "highest_NQR_line_MHz": 0.253}, "Cl1": {"Vzz_1e21_V_per_m2": 9.81, "asymmetry": 0.0, "isotope": "35Cl", "quadrupole_coupling_size_MHz": 19.4, "highest_NQR_line_MHz": 9.69}, "Cl2": {"Vzz_1e21_V_per_m2": 11.9, "asymmetry": 0.67, "isotope": "35Cl", "quadrupole_coupling_size_MHz": 23.5, "highest_NQR_line_MHz": 12.6}}}, "structure": {"cell": {"a": 6.207, "c": 27.611}, "sites": [["Cs", "3a", 0, 0, 0], ["Bi", "3b", 0, 0, 0.5], ["Be", "6c", 0, 0, 0.2507], ["Cl", "6c", 0, 0, 0.3207], ["Cl", "18f", 0.0169, 0.3201, 0.7757]], "relaxed_in": "r²SCAN+rVV10", "starting_structure": "a calculated one from the Alexandria database"}, "ground_state": {"method": "r²SCAN+rVV10", "program": "dft", "energy_above_hull_meV_per_atom": 24, "magnetic_order": "none"}, "notes_on_the_results": {"notes": ["By Löwdin's projections, Bi's p orbital along the axis of Vzz holds 0.59 electrons, and the two across it 0.59 each on average. These counts move charge from anions to cations, so they compare only between sites with like neighbours, and to about 0.03 electron. In our tests an imbalance of under 0.2 electron followed the gradient poorly.", "The remaining notes are on the crystal's structure and ground state.", "The crystal's relaxation moved far from the starting structure."]}, "run_times": {"this_property": ["r²SCAN+rVV10 single point with electric field gradients (12 atoms, 196 k-points, 800 eV cutoff): 39 s on 16 vCPUs (Intel Xeon).", "r²SCAN+rVV10 single point (12 atoms, 196 k-points): 7 s on 16 vCPUs (AMD EPYC).", "Together these used 12 vCPU-minutes."]}}